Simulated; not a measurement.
{"formula": "Na2SO3", "space_group": "P-3", "property": "dielectric response", "method": {"name": "r²SCAN perturbation theory, at 0 K", "program": "dft", "known_error": "In our tests against measurements, in r²SCAN, electronic permittivities of main-group and closed-shell compounds were typically 4% too high (65 crystals), and static ones under 20 were 4% off (85, mostly measured at room temperature)."}, "notes": ["The indices and the reflectance, at normal incidence, hold well below the gap and above the vibrations, and the polarisability is by Clausius and Mossotti's relation. A single permittivity is a mean over directions, and the single index and the reflectance follow from the mean electronic permittivity. The principal indices are listed lowest first, and the birefringence is their spread.", "Tensors have x along a and y in the plane of a and b, and a Born tensor is that of the atom at its site's listed position, with a row for each direction of the field. An element's sites are numbered in the structure's order.", "The listed frequencies are harmonic, at Γ and transverse, with each degenerate set given once. Stability away from Γ wasn't calculated.", "The remaining notes are on the crystal's structure and ground state.", "The gap in r²SCAN is typically 20 to 30% too narrow, by our tests."], "caution": "The crystal's structure or ground state is in some doubt; see the notes after the results.", "values": {"static_permittivity": 6.28, "electronic_permittivity": 2.44, "ionic_permittivity": 3.84, "refractive_index": 1.56, "principal_refractive_indices": [1.529, 1.581, 1.581], "birefringence": 0.052, "reflectance_below_the_gap": 0.048, "electronic_polarisability_Å3_per_formula_unit": 6.04, "static_permittivity_tensor": [[6.34, 0, 0], [0, 6.34, 0], [0, 0, 6.15]], "electronic_permittivity_tensor": [[2.5, 0, 0], [0, 2.5, 0], [0, 0, 2.34]], "born_charges_e": [{"site": "Na1", "mean": 1.18, "tensor": [[1.21, 0.1, 0], [-0.1, 1.21, 0], [0, 0, 1.14]]}, {"site": "Na2", "mean": 1.12, "tensor": [[1.21, 0.06, 0], [-0.06, 1.21, 0], [0, 0, 0.93]]}, {"site": "Na3", "mean": 1.08, "tensor": [[1.02, -0.05, 0], [0.05, 1.02, 0], [0, 0, 1.19]]}, {"site": "S", "mean": 2.07, "tensor": [[2.53, 0.01, 0], [-0.01, 2.53, 0], [0, 0, 1.16]]}, {"site": "O", "mean": -1.43, "tensor": [[-1.08, -0.34, 0.17], [-0.32, -2.09, 0.74], [0.04, 0.25, -1.13]]}], "infrared_active_frequencies_cm-1": [131, 134, 175, 180, 196, 202, 240, 275, 489, 619, 948, 974], "permittivity_that_each_adds": [0.39, 0.42, 0.19, 1.03, 0.31, 0.52, 0.46, 0.07, 0.06, 0.03, 0.32, 0.03], "other_optical_frequencies_cm-1": [91, 136, 151, 166, 188, 190, 491, 628, 938, 979], "highest_polar_longitudinal_frequency_cm-1": 1040}, "measured": ["The measured refractive index is 1.517, for light polarised along c, in white light, by grain immersion in oils, on a powder (Swanson et al., NBS Circular 539, 1954).", "The measured refractive index is 1.568, for light polarised in the basal plane, in white light, by grain immersion in oils, on a powder (Swanson et al., NBS Circular 539, 1954).", "An index that is measured with visible or near-infrared light lies above its long-wavelength limit, and the more so the nearer the light is to the gap.", "Measured: refractive index 1.565.", "Measured: refractive index 1.565 (hexagonal, at 589 nm, anisotropic crystal)."], "structure": {"cell": {"a": 5.45, "c": 6.051}, "sites": [["Na", "1a", 0, 0, 0], ["Na", "1b", 0, 0, 0.5], ["Na", "2d", "1/3", "2/3", 0.1598], ["S", "2d", "1/3", "2/3", 0.664], ["O", "6g", 0.1213, 0.3809, 0.7669]], "relaxed_in": "r²SCAN", "starting_structure": "a calculated one from the Materials Project"}, "ground_state": {"method": "r²SCAN", "program": "dft", "energy_above_hull_meV_per_atom": 69, "magnetic_order": "none"}, "notes_on_the_results": {"notes": ["Of the 3.84 that the ions add to the mean permittivity, 1.03 comes from the vibration at 180 cm⁻¹ (kinetic energy 79% Na and 15% O), 0.52 from that at 202 cm⁻¹ (75% Na and 15% O) and 0.46 from that at 240 cm⁻¹ (83% Na and 11% O). The lowest vibration that adds 0.1 or more is at 131 cm⁻¹ (53% O and 47% Na), and adds 0.39. The polar vibrations' mean frequency, weighted by what each adds and taken over inverse squares, is 183 cm⁻¹.", "The lowest optical vibration's kinetic energy is 82% O and 13% Na, and the highest one's 74% O and 26% S.", "The structure's symmetry forbids piezoelectricity.", "The remaining notes are on the crystal's structure and ground state.", "Learned potentials relaxed some other structures of this formula and put them higher, and DFT didn't calculate them, so one may still be lower."]}, "run_times": {"this_property": ["r²SCAN DFPT Γ-point phonons, permittivity and Born charges with their ground state (12 atoms, 72 k-points, further k-points of its own for the field's response): 24 s on 4 vCPUs (Intel Xeon 6975P-C)."]}}